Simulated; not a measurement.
{"formula": "Ba2ZnSi2O7", "space_group": "C2/c", "property": "the electronic and static permittivities, Born charges and optical vibrations at Γ", "method": {"name": "the dielectric response, starting from the crystal as relaxed in revPBE+D3", "program": "our DFT code", "run_in": "revPBE+D3", "as_run": ["Our DFT code calculated the response to a field and the vibrations at Γ by perturbation theory in revPBE+D3, for the relaxed crystal."], "by_quantity": ["birefringence: revPBE+D3, of the electrons alone, at long wavelengths; in size", "refractive index: revPBE+D3, of the electrons alone, at long wavelengths"], "in_general": "Perturbation theory gives the electronic permittivity and, except in most magnets, the Born charges. Where it can't take the ground state's functional, another stands in. Harmonic vibrations give the ions' part. Against measurements, r²SCAN's electronic permittivity was typically 5% off (HSE06's 2%), at worst 31% high or 66% low, and the top frequency 3%. Across 120 crystals, r²SCAN's static permittivity was typically 4% off below 20, and 21% above. Our DFT code gives the electrons' response and force constants. A repeat uses VASP. Our own scripts take slopes where runs give only forces or Berry phases, impose symmetry and sum rules, find the modes, and apply Gonze and Lee's formulas."}, "notes": ["Our DFT code calculated the response to a field and the vibrations at Γ by perturbation theory in revPBE+D3, for the relaxed crystal."], "values": {"electronic_permittivity": 3.15, "static_permittivity": 9.8, "refractive_index": 1.774, "birefringence": 0.028, "lowest_optical_vibration_at_Γ_in_cm⁻¹": 64, "highest_vibration_at_Γ_without_the_longitudinal_shift_in_cm⁻¹": 951, "highest_vibration_at_Γ_with_the_longitudinal_shift_in_cm⁻¹": 1016}, "structure": {"cell": {"a": 8.467, "b": 10.767, "c": 8.485, "beta": 111.29}, "sites": [["Ba", "8f", 0.2259, 0.0421, 0.4737], ["Zn", "4e", 0, 0.7407, 0.25], ["Si", "8f", 0.1142, 0.2827, 0.1369], ["O", "4e", 0, 0.336, 0.25], ["O", "8f", 0.0273, 0.3551, 0.955], ["O", "8f", 0.1093, 0.1324, 0.132], ["O", "8f", 0.198, 0.155, 0.7639]], "relaxed_in": "revPBE+D3", "starting_structure": "a measured one from the Crystallography Open Database"}, "notes_on_the_results": {"notes": ["Electronic permittivity ε∞, with the ions held: 3.14 along b, and from 3.10 to 3.20 in the plane of a and c, with a mean of 3.15. Well below the gap and above the vibrations, the mean gives a refractive index of 1.774, and the birefringence is 0.028.", "Born charges in e, as means over directions, with their range over an element's sites: Ba +2.71, Zn +2.05, Si +2.91, O −1.98 to −1.87.", "Static permittivity, with the ions free and the cell held: 8.05 along b, and from 10.5 to 10.7 in the plane of a and c, with a mean of 9.76. Of the 6.61 that the ions add to the mean, 1.32 comes from the vibration at 159 cm⁻¹ (kinetic energy 64% O and 24% Zn), 0.92 from that at 112 cm⁻¹ (43% Ba, 25% Zn, 20% O and 12% Si) and 0.79 from that at 181 cm⁻¹ (49% O, 22% Si, 15% Zn and 14% Ba). The lowest vibration that adds 0.1 or more is at 84 cm⁻¹ (90% Ba), and adds 0.15. The polar vibrations' mean frequency, weighted by what each adds and taken over inverse squares, is 152 cm⁻¹.", "Optical vibrations at Γ, without the longitudinal shift, run from 64 to 951 cm⁻¹, and number 69. The lowest one's kinetic energy is 47% O, 26% Zn and 17% Ba, and the highest one's 54% O and 46% Si. With the field that a long polar wave brings, the highest frequency in any direction is 1016 cm⁻¹."]}, "run_times": {"this_calculation": ["Our DFT code, revPBE+D3 DFPT Γ-point phonons, permittivity and Born charges with their ground state (24 atoms, 30 k-points, 30-point k-mesh for the density and further k-points of its own for the field's response): 30 s on 16 vCPUs (AMD EPYC)."]}}